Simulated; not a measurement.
{"subject": "Diffusion of one Al adatom at an A step (with a square microfacet) of Rh(111)", "series": ["Adatoms at an A step (with a square microfacet) of Rh(111), in which the adatom changes", "Al adatoms at an A step (with a square microfacet) of metals' close-packed faces, in which the substrate's metal changes"], "substrate": "The cell has Rh₈₀ and one adatom, in 10.69 × 11.02 Å at 90°, and is 24.1 Å high. It was cut from the fcc crystal (a = 3.780 Å in PBEsol), with close-packed rows along x, and its lowest 40 atoms are held. The slab is the vicinal (3 2 2) face, whose straight steps have no kinks and lie only four or five rows apart. The clean slab was relaxed in each semilocal method, also from one random shake, which found nothing lower by over 0.02 eV. No other reconstruction was tried, whatever the real face does.", "method": {"PBEsol": "Plane-wave PAW in the DFT code, with a cutoff of 420 eV (the middle of a smooth one), 3 × 3 k-points centred on Γ, Gaussian smearing of 0.15 eV extrapolated to zero, and a dipole correction. Sites and saddles were run without spin, unless a test of each found a lower magnetic state. Each site and saddle is converged to 0.03 eV/Å on DFT's own forces, and each saddle's DFT curvature along its path is negative or nearly zero, unless a doubt says otherwise. Forces had an SCF tolerance of 1e-6 eV an atom, which is looser than the default. Each energy had the default, and the program's search for lower electronic states. In a magnetic slab that search keeps the order of the slab's moments.", "r²SCAN+rVV10": "Converged in the same way at its own lattice constant (+0.2%), with a cutoff of 450 eV. Its points began at PBEsol's, and it had no search of its own for other sites or paths.", "RPBE": "Converged in the same way at its own lattice constant (+1.9%), with a cutoff of 420 eV. Its points began at PBEsol's, and it had no search of its own for other sites or paths.", "search": "The learned potential PET-MAD-S v1.6.0 and then PET-OMat-S v1.0.0, corrected to this case's 37 PBEsol points, proposed the structures. From 18 unlike places it found 6 sites and traced 5 paths between sites, and 3 exchanges with one surface atom, of which DFT followed the lowest if it came within about 0.6 eV of the hops. Every energy here is DFT's, but which sites a saddle joins, and the stability of each point in other directions, rest on that corrected potential.", "left_out": "The energies have no zero-point or thermal part, and no spin–orbit coupling. The cell is neutral, and the surface has no defects but those named."}, "known_errors": ["Against 5 measured barriers along steps, r²SCAN+rVV10's median error is 35% (0.27 eV), and against 10 measured Ehrlich–Schwoebel barriers it is 0.15 eV (120% of their mean size), with 0.68 eV the worst. PBEsol's are 39% and 136%, and RPBE's 30% and 98%. Always guessing the median measured value would err by 18% and 0.05 eV (44%), so both miss our marks. It was noticed afterwards that one measured descent probably counts from a trap at the step's brink. Counted so, r²SCAN+rVV10's median error falls to 0.10 eV (85%), which still misses. Real steps have kinks, at which descent can be easier. On flat faces, mostly of metals, r²SCAN+rVV10's barriers have a median error of 26% against 87 measurements, which misses our mark of 20%.", "Against 26 measured adsorption energies of metal atoms, nearly all on metals, r²SCAN+rVV10's median error is 26% (0.53 eV; always guessing the measured median gives 15%), and it binds too strongly in 21. That misses our mark of 10%.", "A harder search from other starts, begun on another potential, was made for 7 random cases of this sort (1 slower one had not ended, and may do worse). It changed none of 27 barriers by over 0.03 eV, and 1 more had a value in only one of the searches. Rearranged structures are only met by chance, and it met one over 0.1 eV below the usual search's lowest in none of those cases.", "In 4 random cases at steps, one more layer with a finer k-mesh and more vacuum changed barriers by a mean of 0.02 eV (4% of their mean size) and at most 0.05 eV, and adsorption energies by a mean of 0.01 eV (1% or less of their mean size) and at most 0.01 eV. It changed one case's Ehrlich–Schwoebel barriers by more, from +0.09 to -0.06 eV by a hop, and from -0.07 to -0.16 by exchange. Wider terraces weren't tried. "], "meanings": "An adsorption energy is from the clean slab and the free atom, and is negative where the atom binds. The terrace's hop runs along the step, between the first and second rows behind the edge's own. A barrier for descending counts from the lowest site at the brink, or from the terrace's if the brink has none. An Ehrlich–Schwoebel barrier is the descent's saddle less that of the terrace's hop. In an exchange the adatom takes the place of an atom of the edge, and pushes it out to the step's foot. Exchange on the terrace and along the foot isn't covered, though on some (100) faces it is the terrace's easier move.", "doubts": ["Some of these results are doubtful; see the notes after them."], "energies_eV": {"barrier for hopping on the terrace": {"PBEsol": 0.196, "r²SCAN+rVV10": 0.204, "RPBE": 0.183}, "barrier for hopping along the step's foot": {"PBEsol": 0.604, "r²SCAN+rVV10": 0.606, "RPBE": 0.576}, "barrier for descending by a hop": {"PBEsol": 0.481, "r²SCAN+rVV10": 0.459, "RPBE": 0.419}, "Ehrlich–Schwoebel barrier, by a hop": {"PBEsol": 0.421, "r²SCAN+rVV10": 0.433, "RPBE": 0.355}, "barrier for descending by exchange": {"PBEsol": 0.46, "r²SCAN+rVV10": 0.402, "RPBE": 0.343}, "Ehrlich–Schwoebel barrier, by exchange": {"PBEsol": 0.4, "r²SCAN+rVV10": 0.377, "RPBE": 0.279}, "energy at the step's foot, from the terrace": {"PBEsol": -1.2, "r²SCAN+rVV10": -1.186, "RPBE": -1.049}, "adsorption energy at the step's foot": {"PBEsol": -5.977, "r²SCAN+rVV10": -5.962, "RPBE": -5.031}}, "agreement_between_methods": ["The barrier for hopping along the step's foot spans 0.030 eV among these 3 methods, or 5% of their mean size.", "The adsorption energy at the step's foot spans 0.946 eV among these 3 methods, or 17% of their mean size.", "Of descent by a hop and descent by exchange, descent by exchange is lower in PBEsol, r²SCAN+rVV10 and RPBE.", "They agree on the sign of each energy that more than one of them gives."], "rates_per_second": {"about": "At 25, 100, 250 and 400 °C, for crossing one copy of that saddle from the site that its barrier counts from, by transition-state theory with no tunnelling or recrossing. Every method takes PBEsol's prefactors, which treat the adatom alone, on a held slab, as a quantum harmonic oscillator. The prefactors haven't been checked against measurements, and an error of 0.1 eV in a barrier changes a rate 49-fold at 25 °C and 5.6-fold at 400 °C.", "hopping on the terrace": {"prefactor": "4.0e12, 4.0e12, 4.0e12, 4.0e12 (from vibrations of 5.1, 5.2 and 9.5 THz at the site, and 6.6 and 9.4 THz across the saddle)", "PBEsol": "2.0e9, 9.1e9, 5.2e10, 1.4e11", "r²SCAN+rVV10": "1.4e9, 7.1e9, 4.4e10, 1.2e11", "RPBE": "3.3e9, 1.4e10, 6.9e10, 1.7e11", "fastest_over_slowest": "2.3, 1.9, 1.6, 1.4"}, "hopping along the step's foot": {"prefactor": "7.3e12, 7.2e12, 7.1e12, 7.1e12 (from vibrations of 6.1, 6.8 and 8.8 THz at the site, and 5.3 and 9.7 THz across the saddle)", "PBEsol": "4.5e2, 5.0e4, 1.1e7, 2.1e8", "r²SCAN+rVV10": "4.2e2, 4.7e4, 1.0e7, 2.1e8", "RPBE": "1.3e3, 1.2e5, 2.0e7, 3.4e8", "fastest_over_slowest": "3.2, 2.5, 1.9, 1.7"}, "descending by a hop": {"prefactor": "3.5e12, 3.5e12, 3.5e12, 3.5e12 (from vibrations of 4.0, 4.9 and 9.3 THz at the site, and 5.8 and 9.1 THz across the saddle)", "PBEsol": "2.6e4, 1.1e6, 8.0e7, 8.6e8", "r²SCAN+rVV10": "6.1e4, 2.2e6, 1.3e8, 1.3e9", "RPBE": "2.9e5, 7.6e6, 3.2e8, 2.5e9", "fastest_over_slowest": "11, 6.9, 4, 2.9"}, "descending by exchange": {"prefactor": "4.0e12, 4.0e12, 4.0e12, 4.0e12 (assumed to be that for hopping on the terrace, so these rates may be tenfold off or more)", "PBEsol": "6.8e4, 2.5e6, 1.5e8, 1.4e9", "r²SCAN+rVV10": "6.5e5, 1.5e7, 5.4e8, 3.9e9", "RPBE": "6.4e6, 9.4e7, 2.0e9, 1.1e10", "fastest_over_slowest": "95, 38, 13, 7.5"}}, "sites_and_saddles_in_PBEsol": {"terrace site": {"nearest_neighbours_A": "2 Rh at 2.40, 1 Rh at 2.41", "distance_beyond_the_edge's_row_A": -2.98, "height_over_the_edge's_row_A": 1.86, "most_displaced_atom_of_the_slab": "Rh, by 0.09 Å", "adatom's_Bader_charge_e": 1.22, "adatom's_Hirshfeld_moment_muB": 0.0, "change_in_the_work_function_eV": -0.32, "atoms_around_the_adatom_A": "Al 0.00 0.00 0.00; Rh 1.40 -1.12 -1.59; Rh -1.40 -1.12 -1.59; Rh 0.00 1.25 -2.06; Rh 0.00 -3.31 -1.22; Rh 2.68 1.18 -2.07; Rh -2.68 1.18 -2.07; Rh 0.00 -0.75 -3.88"}, "saddle on the terrace": {"energy_over_the_terrace_site_eV": 0.196, "nearest_neighbours_A": "1 Rh at 2.34, 1 Rh at 2.35", "distance_beyond_the_edge's_row_A": -3.4, "height_over_the_edge's_row_A": 1.92, "most_displaced_atom_of_the_slab": "Rh, by 0.10 Å", "adatom's_Bader_charge_e": 1.13, "adatom's_Hirshfeld_moment_muB": 0.0, "change_in_the_work_function_eV": -0.32, "adatom's_rough_share_of_the_motion_along_the_path": 0.96, "atoms_around_the_adatom_A": "Al 0.00 0.00 0.00; Rh 0.65 -1.59 -1.59; Rh -0.78 0.82 -2.05; Rh 1.92 0.74 -1.99; Rh -2.07 -1.50 -1.56; Rh 3.29 -1.51 -1.61; Rh 0.60 3.04 -2.51; Rh -0.75 -3.75 -1.21; Rh -3.43 0.75 -2.05; Rh -0.74 -1.18 -3.86"}, "site at the brink": {"energy_over_the_terrace_site_eV": 0.136, "nearest_neighbours_A": "2 Rh at 2.41, 1 Rh at 2.45", "distance_beyond_the_edge's_row_A": -1.51, "height_over_the_edge's_row_A": 1.92, "most_displaced_atom_of_the_slab": "Rh, by 0.06 Å", "adatom's_Bader_charge_e": 1.15, "adatom's_Hirshfeld_moment_muB": 0.0, "change_in_the_work_function_eV": -0.31, "atoms_around_the_adatom_A": "Al 0.00 0.00 0.00; Rh 1.38 0.37 -1.94; Rh -1.38 0.37 -1.94; Rh 0.00 -1.90 -1.55; Rh 0.00 2.61 -2.41; Rh -2.69 -1.86 -1.57; Rh 2.69 -1.86 -1.57"}, "saddle of the descent by a hop": {"energy_over_the_terrace_site_eV": 0.618, "nearest_neighbours_A": "2 Rh at 2.35", "distance_beyond_the_edge's_row_A": 0.8, "height_over_the_edge's_row_A": 1.77, "most_displaced_atom_of_the_slab": "Rh, by 0.06 Å", "adatom's_Bader_charge_e": 1.04, "adatom's_Hirshfeld_moment_muB": 0.0, "change_in_the_work_function_eV": -0.35, "adatom's_rough_share_of_the_motion_along_the_path": 0.99, "atoms_around_the_adatom_A": "Al 0.00 0.00 0.00; Rh -1.38 0.44 -1.85; Rh 1.38 0.44 -1.85; Rh 0.00 2.64 -2.28; Rh -1.34 -1.60 -3.54; Rh 1.34 -1.60 -3.54; Rh 0.00 0.66 -4.08"}, "saddle of the descent by exchange": {"energy_over_the_terrace_site_eV": 0.596, "nearest_neighbours_A": "1 Rh at 2.31, 1 Rh at 2.33, 1 Rh at 2.56, 1 Rh at 2.62", "distance_beyond_the_edge's_row_A": -0.68, "height_over_the_edge's_row_A": 1.28, "most_displaced_atom_of_the_slab": "Rh, by 1.11 Å, with its neighbours 1 Al at 2.31, 1 Rh at 2.41, 1 Rh at 2.43, 1 Rh at 2.68 Å", "adatom's_Bader_charge_e": 1.39, "adatom's_Hirshfeld_moment_muB": 0.0, "change_in_the_work_function_eV": -0.19, "adatom's_rough_share_of_the_motion_along_the_path": 0.34, "atoms_around_the_adatom_A": "Al 0.00 0.00 0.00; Rh -1.08 -1.82 -0.94; Rh 0.94 1.45 -1.57; Rh 2.15 -0.92 -1.06; Rh -1.77 1.27 -1.46; Rh 0.86 -0.68 -3.28; Rh -3.32 -0.88 -1.07; Rh -1.78 -0.69 -3.26; Rh 3.54 1.31 -1.53; Rh -0.47 3.56 -1.97; Rh -0.47 1.60 -3.76"}, "site at the step's foot": {"energy_over_the_terrace_site_eV": -1.2, "nearest_neighbours_A": "2 Rh at 2.46, 2 Rh at 2.56, 1 Rh at 2.59", "distance_beyond_the_edge's_row_A": 2.2, "height_over_the_edge's_row_A": -0.11, "most_displaced_atom_of_the_slab": "Rh, by 0.10 Å", "adatom's_Bader_charge_e": 1.42, "adatom's_Hirshfeld_moment_muB": 0.0, "change_in_the_work_function_eV": -0.1, "atoms_around_the_adatom_A": "Al 0.00 0.00 0.00; Rh 1.38 0.15 -2.02; Rh -1.38 0.15 -2.03; Rh -1.35 2.15 -0.29; Rh 1.35 2.15 -0.29; Rh 0.00 -2.09 -1.53; Rh 0.00 2.41 -2.51; Rh 2.68 -2.11 -1.61; Rh -2.68 -2.11 -1.61"}, "saddle along the step's foot": {"energy_over_the_terrace_site_eV": -0.596, "nearest_neighbours_A": "1 Rh at 2.33, 2 Rh at 2.60, 1 Rh at 2.63", "distance_beyond_the_edge's_row_A": 2.75, "height_over_the_edge's_row_A": -0.17, "most_displaced_atom_of_the_slab": "Rh, by 0.18 Å", "adatom's_Bader_charge_e": 1.26, "adatom's_Hirshfeld_moment_muB": 0.0, "change_in_the_work_function_eV": -0.13, "adatom's_rough_share_of_the_motion_along_the_path": 0.98, "atoms_around_the_adatom_A": "Al 0.00 0.00 0.00; Rh 0.00 0.76 -2.20; Rh -1.35 -1.55 -1.60; Rh 1.35 -1.55 -1.60; Rh 0.00 2.60 -0.36; Rh -2.68 0.69 -2.03; Rh 2.68 0.69 -2.03; Rh -2.67 2.70 -0.37; Rh 2.68 2.70 -0.37; Rh 0.00 -3.86 -1.21; Rh 0.00 -1.24 -3.92; Rh -1.34 2.97 -2.58; Rh 1.34 2.97 -2.58"}}, "clean_surface": {"work_function_eV": {"PBEsol": 5.1, "r²SCAN+rVV10": 5.03, "RPBE": 4.79}, "largest_Hirshfeld_moment_of_an_atom_muB": {"PBEsol": 0.0, "r²SCAN+rVV10": 0.74, "RPBE": 0.0}}, "free_atom": {"moment_muB": {"PBEsol": 1.0, "r²SCAN+rVV10": 1.0, "RPBE": 1.0}}, "notes_on_the_results": {"doubts": ["The clean slab is magnetic in r²SCAN+rVV10 (up to 0.74 μB on an atom), but not in PBEsol and RPBE. That magnetism may be an error of the functional, which its values then carry."]}, "run_times": ["r²SCAN+rVV10 relaxation of a bulk metal in the DFT code (1 atoms): 9 s on 8 vCPUs (AMD EPYC).", "r²SCAN+rVV10 relaxation of a clean slab (80 atoms): 2,381 s on 16 vCPUs (AMD EPYC).", "PBEsol relaxation of a bulk metal in the DFT code (1 atoms): 8 s on 8 vCPUs (AMD EPYC).", "PBEsol relaxation of a clean slab, 2 runs (80 atoms): 177 to 420 s each on 16 vCPUs (AMD EPYC).", "search for sites and paths on the learned potential PET-MAD-S v1.6.0 (81 atoms): 282 s on 8 vCPUs (Intel Xeon).", "PBEsol single points that steer the search in the DFT code, 4 runs (81 atoms): 10 to 15 s each on one H100.", "search for sites and paths on the learned potential PET-OMat-S v1.0.0, corrected to the DFT points so far, 2 runs (81 atoms): 210 to 242 s each on 8 vCPUs (AMD EPYC).", "PBEsol points that settle a minimum, and its search for lower states, in the DFT code, 3 runs (81 atoms): 29 to 42 s each on one H100.", "PBEsol points that settle a saddle, and its search for lower states, in the DFT code, 4 runs (81 atoms): 32 to 46 s each on one H100.", "PBEsol single point of a clean slab, with the search for lower states, in the DFT code (80 atoms): 501 s on 16 vCPUs (AMD EPYC).", "PBEsol states of a free atom in the DFT code (1 atoms): 65 s on 8 vCPUs (AMD EPYC).", "PBEsol single points for the adatom's vibrations in the DFT code, 6 runs (81 atoms): 20 to 34 s each on one H100.", "r²SCAN+rVV10 single point of a clean slab, with the search for lower states, in the DFT code (80 atoms): 631 s on 16 vCPUs (AMD EPYC).", "r²SCAN+rVV10 states of a free atom in the DFT code (1 atoms): 222 s on 8 vCPUs (AMD EPYC).", "r²SCAN+rVV10 points that settle a minimum, and its search for lower states, in the DFT code, 3 runs (81 atoms): 41 to 42 s each on one H100.", "r²SCAN+rVV10 points that settle a saddle, and its search for lower states, in the DFT code, 4 runs (81 atoms): 48 to 50 s each on one H100.", "RPBE relaxation of a bulk metal in the DFT code (1 atoms): 8 s on 8 vCPUs (AMD EPYC).", "RPBE relaxation of a clean slab, 2 runs (80 atoms): 194 to 525 s each on 16 vCPUs (AMD EPYC).", "RPBE single point of a clean slab, with the search for lower states, in the DFT code (80 atoms): 476 s on 16 vCPUs (AMD EPYC).", "RPBE states of a free atom in the DFT code (1 atoms): 41 s on 8 vCPUs (AMD EPYC).", "RPBE points that settle a minimum, and its search for lower states, in the DFT code, 3 runs (81 atoms): 32 to 35 s each on one H100.", "RPBE points that settle a saddle, and its search for lower states, in the DFT code, 4 runs (81 atoms): 32 to 44 s each on one H100."]}